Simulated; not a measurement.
{"formula": "MgZrMn2Ge2", "space_group": "P4mm", "property": "magnetocrystalline anisotropy and orbital moments", "method": {"name": "r²SCAN with spin–orbit coupling, in the projected form, by second variation, summed by tetrahedra, without the spins' canting", "program": "dft", "known_error": "On 20 ferromagnetic metals in our tests, given their measured structures and orders, it had the measured easy direction for 16 and the anisotropy constant within a factor of two for 10, but another order can reverse its sign. r²SCAN has no unique form for spins that can tilt. On 60 random magnets with small cells, in the DFT code but with smearing, older PAW data and coarser k-meshes, the spin–orbit part in its multicollinear form, which we trust less, differed from the projected form's by a median of 21%, and had the other sign for 6."}, "notes": ["The anisotropy is for 0 K, and includes the dipolar energy. We haven't tested the orbital moments against measurements.", "An element's sites are numbered as they come in the structure.", "The remaining notes are on the crystal's structure and ground state.", "r²SCAN can give a metal moments that are too large, or that the real one lacks, and can choose the wrong order.", "r²SCAN's large moments on Mn made several metals' volumes over 5% too large in our tests."], "values": {"anisotropy_constant_MJ_per_m3": -0.87, "anisotropy_energy_meV_per_magnetic_atom": -0.28, "easy_plane_at_right_angles_to": "c", "direction_is_clear_of_the_k_point_error": true, "orbital_moments_μB": {"spins along c": {"Zr": 0.002, "Mn": 0.013}, "spins along a": {"Zr": -0.011, "Mn": 0.014}}}, "structure": {"cell": {"a": 3.905, "c": 6.804}, "sites": [["Mg", "1a", 0, 0, 0], ["Zr", "1b", 0.5, 0.5, 0.3183], ["Mn", "2c", 0.5, 0, 0.6623], ["Ge", "1a", 0, 0, 0.4058], ["Ge", "1b", 0.5, 0.5, 0.9104]], "relaxed_in": "r²SCAN", "starting_structure": "a calculated one from the Open Quantum Materials Database"}, "ground_state": {"method": "r²SCAN", "program": "dft", "energy_above_hull_meV_per_atom": 70, "magnetic_order": "antiferromagnetic"}, "notes_on_the_results": {"notes": ["In the calculated order, spins are parallel out to 6.17 Å, and opposed in all of the Mn–Mn pairs at 6.80 Å and in all at 7.34 Å. The real crystal's pattern can be another.", "Spin–orbit coupling is added to the collinear state by second variation. In r²SCAN the spin moments within atomic spheres are Mg ±0.04, Zr ±0.18, Mn ±3.53, Ge2 ±0.13 μB.", "The spins lie in the plane at right angles to c. Along c they cost 0.282 meV per magnetic atom more, so K = −0.87 MJ/m³, to within about 0.01 from the k-points and how they are summed.", "In meV per magnetic atom, the energy along a less that along c is made of −0.062 from spin–orbit coupling in second variation with smearing, −0.004 from removing the smearing and −0.216 from the dipolar fields between the atoms (without a sample's shape). Half the change in each element's spin–orbit energy is Mg +0.000, Zr −0.021, Mn −0.008, Ge −0.031. That splits what two elements cause together equally between them, and would add up to the first part if second order were exact.", "Orbital moments are means over a site's atoms, projected on orthogonalised (Löwdin) atomic orbitals, in second variation, and positive where parallel to the atom's spin.", "The dipolar part is summed over the spin density of the run without spin–orbit coupling. It leaves out each atom's field on itself, taking an atom to be all the points that lie nearest to it. With touching spheres as the atoms, it would be −0.215 meV per magnetic atom, in place of −0.216.", "In its projected form, r²SCAN sees the spin density only along the direction that is being tested, so a tilt of the spins away from that direction has no exchange field. Symmetry lets the spins cant when they lie along some of these directions. The projected form leaves out the energy of that canting, which can exceed the whole anisotropy, and reverse its sign.", "The finest k-mesh has 1,600 points. The directions' energies are summed on it by tetrahedra, which have no smearing but converge more slowly with the k-mesh. The density, the spin and orbital moments and the elements' shares have a Gaussian smearing of 0.1 eV. The PAW data and the cutoff, of 528 eV, are the defaults of the DFT code."]}, "run_times": {"this_property": ["r²SCAN single point (12 atoms, 200 k-points, spin-polarised): 22 s on 4 vCPUs (Intel Xeon).", "NumPy and SciPy, dipolar sum over the spin density: 4 s on 4 vCPUs (Intel Xeon).", "r²SCAN single point with force-theorem magnetic anisotropy, continued from the converged state (12 atoms, 200 k-points, 1,600-point k-mesh for the non-self-consistent bands, spin-polarised): 4.8 min on 4 vCPUs (Intel Xeon).", "Together these used 21 vCPU-minutes."]}}